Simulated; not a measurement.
{"formula": "Pd2S3", "space_group": "Pmmn", "property": "band gap under pressure", "method": {"name": "r²SCAN+rVV10, from cells of slightly less and more volume with the shape and atoms relaxed, at 0 K", "program": "dft", "known_error": "In our tests of r²SCAN on nine mostly stiff crystals without moments, the gap's dE/d ln V was on average 1.0 eV from the measured one and its dE/dP 7 meV per GPa, though a soft crystal's error per GPa can be many times that."}, "notes": ["Its molecules, chains or layers are only weakly bound to one another, so the modulus, and any slope per GPa, is rough."], "caution": "Some of these results are doubtful; see the notes after them.", "values": {"gap_slope_with_pressure_meV_per_GPa": -67.9, "gap_slope_with_log_volume_eV": 1.87, "least_direct_gap_slope_with_log_volume_eV": 2.71, "hydrostatic_bulk_modulus_GPa": 27.6}, "structure": {"origin_choice": 2, "cell": {"a": 5.713, "b": 5.791, "c": 6.409}, "sites": [["Pd", "4c", 0, 0, 0], ["S", "2a", 0.25, 0.25, 0.2001], ["S", "4e", 0.25, 0.0701, 0.7194]], "relaxed_in": "r²SCAN+rVV10", "starting_structure": "a calculated one from the Open Quantum Materials Database"}, "ground_state": {"method": "r²SCAN+rVV10", "program": "dft", "energy_above_hull_meV_per_atom": 85, "band_gap_eV": 0.24, "magnetic_order": "none"}, "notes_on_the_results": {"notes": ["With 1% less and more volume (steps of 0.01 in ln V), and the shape and atoms relaxed, the pressure changes by +0.30 and −0.26 GPa, which is a bulk modulus of 27.6 GPa. Each 1% of volume changes a by 0.11%, b by 0.17% and c by 0.72%.", "The r²SCAN+rVV10 gap changes by −19 meV when squeezed and by +19 meV when stretched, so dE/d ln V is 1.87 eV and dE/dP is −67.9 meV per GPa.", "The least direct gap changes by −28 meV when squeezed and by +27 meV when stretched, so its dE/d ln V is 2.71 eV and its dE/dP is −98.2 meV per GPa.", "In this method a strain lowers the structure's energy, so it is mechanically unstable, and these results are for it with its symmetry kept.", "The remaining notes are on the crystal's structure and ground state.", "In r²SCAN+rVV10, a gap as narrow as this crystal's is often half the real one, or less."]}, "run_times": {"this_property": ["r²SCAN+rVV10 relaxation in a fixed cell, 6 runs (10 atoms, 200 k-points): from 6 s (1 step) to 14 s (4 steps) on 16 vCPUs (AMD EPYC), summing to 57 s.", "r²SCAN+rVV10 single point with band energies, 2 runs (10 atoms, 120 k-points): 10 s (bands at 139 k-points) and 11 s (bands at 121 k-points) on 16 vCPUs (AMD EPYC).", "Together these used 21 vCPU-minutes."]}}